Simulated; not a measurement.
{"formula": "Ag2Au5Sb", "space_group": "Cmmm", "property": "Bader charges", "method": {"name": "r²SCAN, with Bader's analysis of the density", "program": "our DFT code", "known_error": "In our tests on over 100 crystals, our DFT code's and VASP's mean charges of an element differed by 0.01 e in the median, and by about 0.3 e at most, in perchlorates, where our DFT code's match a calculation with all the electrons."}, "notes": ["Sites are numbered by element in the order of the structure's list, and are given only where an element's atoms differ by 0.05 e or more.", "A Bader charge is not an oxidation state: in a salt it's usually smaller, and in an alloy it also counts how the atoms share the space.", "Our own script averages the atoms' charges, and gives any maximum of the density on a bond between two like atoms of a non-metal or metalloid to those atoms.", "Electrons between the atoms, as in an electride, count as an atom's unless the density has a maximum there.", "The values leave out spin–orbit coupling."], "structure": {"cell": {"a": 8.281, "b": 8.264, "c": 8.614}, "sites": [["Ag", "4g", 0.2514, 0, 0], ["Ag", "4k", 0, 0, 0.2359], ["Au", "4i", 0, 0.2488, 0], ["Au", "4j", 0, 0.2402, 0.5], ["Au", "4l", 0, 0.5, 0.2409], ["Au", "8m", 0.25, 0.25, 0.2373], ["Sb", "4h", 0.2544, 0, 0.5]], "relaxed_in": "r²SCAN", "starting_structure": "a calculated one from the Alexandria database"}, "values": {"mean_charges_e": {"Ag": 0.24, "Au": -0.2, "Sb": 0.52}, "charges_of_unlike_sites_e": {"Au1": -0.15, "Au2": -0.3, "Au3": -0.16, "Au4": -0.2}, "mean_basin_volumes_Å3": {"Ag": 15.8, "Au": 19.2, "Sb": 19.7}}, "ground_state": {"method": "r²SCAN", "program": "our DFT code", "energy_above_hull_meV_per_atom": 79, "magnetic_order": "none"}, "run_times": {"this_property": ["Our DFT code, r²SCAN single point with Bader charges (16 atoms, 300 k-points): 30 s on 16 vCPUs (Intel Xeon)."]}}